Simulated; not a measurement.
{"formula": "MnFeSi2O6", "space_group": "C2/c", "property": "lattice thermal conductivity", "of": {"temperature_K": 300}, "method": {"name": "the phonons' Boltzmann equation with three-phonon, four-phonon and isotope scattering but none by spins, and wave-like tunnelling between branches, on forces from r²SCAN+U", "program": "The DFT code, phono3py 4.13 and FourPhonon 1.3, with our own scripts for the force constants", "known_error": "In our test of r²SCAN near 300 K on 44 crystals that are bonded in three dimensions, it lay typically 13% above single crystals' measured values and 50% above polycrystals', and one in ten was off by a factor of 2. None of those was a metal or a magnet, or held hydrogen."}, "notes": ["The crystal is taken as perfectly ordered, and any mixing of its elements on one kind of site, as in a solid solution, would usually lower the conductivity, and greatly if their masses differ widely.", "The conductivity is a mean over directions, for the perfect lattice as it is at 0 K, whether or not that survives to this temperature.", "The force constants were fitted to the forces in 70 randomly displaced supercells, with Born charges found by perturbation theory with PBEsol+U, on the crystal as relaxed in that, with a U of 3.5 eV on Fe and 3.9 eV on Mn.", "The forces are those of the antiferromagnetic state that was calculated, at 0 K. Heat that the spins carry is left out, and so is their scattering of phonons. That scattering would lower the lattice's part, above all where the spins are disordered. In our test at 300 K, MnF₂, MnO and MnTe, and NiO and Fe₂O₃ with a U, came out at 0.7 to 1.4 times their measured conductivities, but Cr₂O₃ at 3.4 times.", "The strongest bonds set the cubic forces' share, which says little of a loosely held atom.", "The carriers' medians are weighted by the heat that each mode carries, and that of the free path needn't be the product of the other two. These medians follow whichever modes still carry the heat, so more scattering can raise them.", "The carriers' speed along a direction is only its part that way, and the figures that name no direction are of the mean.", "Branches are counted from the lowest at each wavevector.", "The phonons' mesh has 350 wavevectors, and a listed mode's share of the heat is that of all its equivalent wavevectors together. The modes nearest Γ also stand for the longer waves that the mesh misses, so their shares, and those of the lowest frequencies, depend on the mesh.", "Tunnelling between branches is in the conductivity, and is left out of the shares of the heat and of the medians.", "An element's sites are numbered in the order in which the structure lists them.", "The heat capacity and the diffusivity too are the vibrations' alone.", "Wavevectors q are in the reciprocal axes of the conventional cell.", "The remaining notes are on the crystal's structure and ground state.", "In our tests on oxides, the gap in r²SCAN with a U missed measured ones by 0.5 eV on average, and was about as often too wide as too narrow.", "r²SCAN+U can choose the wrong magnetic order, or give one to a crystal that really has none."], "caution": "Some of these results are doubtful; see the notes after them.", "structure": {"cell": {"a": 9.852, "b": 9.311, "c": 5.318, "beta": 109.41}, "sites": [["Mn", "4e", 0, 0.1013, 0.25], ["Fe", "4e", 0, 0.7487, 0.25], ["Si", "8f", 0.1992, 0.4157, 0.2313], ["O", "8f", 0.1213, 0.2646, 0.1258], ["O", "8f", 0.1261, 0.0875, 0.6613], ["O", "8f", 0.1464, 0.5265, 0.9754]], "relaxed_in": "r²SCAN+U (U = 1.7 eV on Mn and 2.5 eV on Fe)", "starting_structure": "a calculated one from the Alexandria database"}, "values": {"conductivity_W_per_m_K": 4.6, "conductivity_by_axis_W_per_m_K": {"a": 3.4, "b": 3.6, "c": 6.4}, "principal_conductivities_W_per_m_K": [3.4, 3.6, 6.8], "isotopically_pure_conductivity_W_per_m_K": 4.6, "conductivity_in_100_nm_grains_W_per_m_K": 3.5, "conductivity_by_axis_within_one_100_nm_grain_W_per_m_K": {"a": 2.6, "b": 2.3, "c": 5.6}, "frequency_below_which_heat_is_carried_in_100_nm_grains_cm-1": {"50%": 92, "90%": 379}, "percent_of_heat_by_the_lowest_three_branches_in_100_nm_grains": 54, "lattice_thermal_diffusivity_mm2_per_s": 1.9, "isochoric_heat_capacity_MJ_per_m3_K": 2.45, "heat_carriers": {"median_free_path_nm": 16, "median_speed_km_per_s": 3.3, "median_lifetime_ps": 4.4, "percent_of_heat_capacity_that_carries_half_the_heat": 1.1}, "heat_carriers_along_the_best_direction": {"median_speed_km_per_s": 2.5, "median_lifetime_ps": 3.0, "percent_of_heat_capacity_that_carries_half_the_heat": 1.9}, "heat_carriers_along_the_worst_direction": {"median_speed_km_per_s": 2.1, "median_lifetime_ps": 4.7, "percent_of_heat_capacity_that_carries_half_the_heat": 0.54}, "frequency_below_which_heat_is_carried_cm-1": {"50%": 71, "90%": 297}, "percent_of_heat_by_frequency_cm-1": {"0 to 100": 65, "100 to 200": 18, "200 to 300": 7, "300 to 400": 3, "400 to 500": 2, "500 to 600": 1, "over 600": 4}, "percent_of_heat_by_branch": {"1": 20, "2": 26, "3": 19, "4": 3, "5": 2, "6": 1, "7 to 60": 29}, "modes_that_carry_the_most_heat": [{"branch": 2, "at": "q = (0, 1/5, 0)", "equivalent_wavevectors": 2, "frequency_cm-1": 29, "speed_km_per_s": 4.0, "lifetime_ps": 80, "percent_of_heat": 5.5}, {"branch": 3, "at": "q = (1/5, 0, 0)", "equivalent_wavevectors": 2, "frequency_cm-1": 49, "speed_km_per_s": 6.8, "lifetime_ps": 24, "percent_of_heat": 4.6}, {"branch": 3, "at": "q = (0, 1/5, 0)", "equivalent_wavevectors": 2, "frequency_cm-1": 41, "speed_km_per_s": 5.6, "lifetime_ps": 27, "percent_of_heat": 3.6}, {"branch": 1, "at": "q = (1/5, 1/5, 0)", "equivalent_wavevectors": 4, "frequency_cm-1": 31, "speed_km_per_s": 3.0, "lifetime_ps": 39, "percent_of_heat": 2.6}, {"branch": 2, "at": "q = (0, 0, 1/7)", "equivalent_wavevectors": 2, "frequency_cm-1": 40, "speed_km_per_s": 4.0, "lifetime_ps": 25, "percent_of_heat": 2.2}, {"branch": 3, "at": "q = (1/5, 1/5, 0)", "equivalent_wavevectors": 4, "frequency_cm-1": 66, "speed_km_per_s": 6.0, "lifetime_ps": 7.0, "percent_of_heat": 1.9}, {"branch": 2, "at": "q = (1/5, 1/5, 0)", "equivalent_wavevectors": 4, "frequency_cm-1": 38, "speed_km_per_s": 4.0, "lifetime_ps": 16, "percent_of_heat": 1.9}, {"branch": 1, "at": "q = (1/5, 0, 0)", "equivalent_wavevectors": 2, "frequency_cm-1": 26, "speed_km_per_s": 4.8, "lifetime_ps": 20, "percent_of_heat": 1.9}], "heat_capacity_weighted_anharmonic_linewidth_percent_of_frequency": 2.3, "cubic_forces_at_classical_thermal_displacements_percent_of_harmonic": 14, "four_phonon_percent_of_heat_carrying_phonons_scattering": 11, "tunnelling_percent_of_conductivity": 12}, "ground_state": {"method": "r²SCAN+U", "program": "dft", "energy_above_hull_meV_per_atom": 3, "magnetic_order": "antiferromagnetic"}, "notes_on_the_results": {"notes": ["The direction of the lowest principal value lies along a.", "The conductivity would be 13% higher without four-phonon scattering, and 2% lower in the relaxation-time approximation.", "Our own correction for the longest sound waves, which phono3py's mesh samples poorly, gives 13% of the conductivity.", "The grains' walls are taken to scatter every phonon. The conductivity in grains includes 0.56 W/(m K) of tunnelling, which was calculated again with the walls' scattering added to the modes' widths. The values by axis within one grain include tunnelling.", "Tunnelling isn't calculated again for the mean values without four-phonon scattering and with one isotope of each element, but is held at 0.56 W/(m K).", "By the fitted force constants, the lowest optical mode at Γ is 97 cm⁻¹, with 73% of its kinetic energy on O (63% on O3) and 12% on Fe; and the lowest mode of the waves that double the cell, at the zone-boundary point q = (1, 0, 0), is 20 cm⁻¹, with 60% of its kinetic energy on O (47% on O3), 19% on Fe and 14% on Si. Under 40 cm⁻¹ the fit can be off by tens of cm⁻¹, and can hide a weak instability. A mode can be low because its atoms are heavy, so these shares needn't show which atom is held most loosely.", "In its harmonic spectrum, by frozen waves, a mode at Γ or on the zone's boundary is too soft, beside the calculation's noise, to be sure of its frequency or that it's real.", "The remaining notes are on the crystal's structure and ground state.", "The crystal's relaxation moved far from the starting structure."]}, "run_times": {"this_property": ["Drawing of randomly displaced supercells: 3 s on 4 vCPUs (Intel Xeon).", "r²SCAN+U single point, 74 runs (spin-polarised): from 18 s (80 atoms, 4 k-points) to 76 s (100 atoms, 2×2×2 k-mesh) on 16 vCPUs (AMD EPYC), summing to 47 min.", "PBEsol+U single point, 4 runs (20 atoms, spin-polarised): from 11 s (24 k-points, light settings) to 18 s (40 k-points) on 4 vCPUs (AMD EPYC), summing to 56 s.", "PBEsol+U single point (20 atoms, 168 k-points, spin-polarised): 21 s on 16 vCPUs (AMD EPYC).", "PBEsol+U search for the lowest filling of the orbitals, 2 runs (20 atoms, 12 k-points, spin-polarised, light settings): 13 to 28 s each on 4 vCPUs (AMD EPYC).", "PBEsol+U relaxation (20 atoms, 40 k-points, spin-polarised, 6 steps): 23 s on 16 vCPUs (Intel Xeon).", "PBEsol+U single point with band energies, 2 runs (20 atoms, 168 k-points, spin-polarised): 22 s (bands at 10 k-points) and 38 s (bands at 105 k-points) on 16 vCPUs (AMD EPYC).", "PBEsol+U DFPT permittivity and Born charges with their ground state (20 atoms, 75 k-points, further k-points of its own for the field's response, spin-polarised): 99 s on 16 vCPUs (Intel Xeon).", "phono3py and FourPhonon, phonon Boltzmann transport with three-phonon scattering and randomly sampled four-phonon processes, after a fit of force constants to given forces (20 atoms, 350 three-phonon q-points): 6.0 min on 16 vCPUs (Intel Xeon).", "Together these used 15 vCPU-hours."]}}